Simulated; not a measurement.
{"formula": "NaHgPO4", "space_group": "Cmcm", "property": "Seebeck coefficient against doping and temperature", "of": {"carriers": "electrons"}, "method": {"name": "Boltzmann equation at a constant relaxation time, on HSE06's bands with spin–orbit coupling, as our own script fitted them to its levels and r²SCAN's", "program": "The DFT code and BoltzTraP2 26.3.1", "known_error": "In our only tests with gaps over 1 eV in r²SCAN, on three oxides and TiCoSb, whose gaps reach 2.2 eV, it fell short of all 14 measured coefficients, typically by a third."}, "notes": ["BoltzTraP2 interpolated the bands from 216 k-points that symmetry leaves distinct, and misses further points near the edges by about 2 meV.", "Each mass is that of one parabolic band with as many electrons and the same conductivity or Seebeck coefficient.", "The values without an axis are for grains of all orientations side by side.", "While one sign of carrier conducts, the coefficient depends on how the relaxation time changes with energy, and not on its length. The second set of values has scattering in proportion to the density of states, which in doped crystals missed measurements by more, nearly always falling short, and sometimes had the wrong sign.", "The highest power factor is sought among the dopings of 10¹⁷ to 10²¹ per cm³ that give the coefficient the carriers' own sign, and leave the Fermi level within 0.5 eV of the gap.", "Doping only moves the Fermi level in the static crystal's bands, which is crude at 10²¹ per cm³. Phonon drag and polarons are left out, and whether the crystal can be so doped or so heated isn't calculated.", "The remaining notes are on the crystal's structure and ground state.", "The gap in r²SCAN is typically 20 to 30% too narrow, by our tests."], "caution": "Some of these results are doubtful; see the notes after them.", "values": {"net_doping_per_cm3": [1e+18, 1e+19, 1e+20, 1e+21], "seebeck_coefficient_microvolt_per_K": {"300 K": [-388, -199, -61, null], "600 K": [-478, -283, -113, null], "900 K": [-531, -335, -153, null]}, "seebeck_coefficient_with_scattering_by_density_of_states_microvolt_per_K": {"300 K": [-340, -158, -39, null], "600 K": [-430, -237, -78, null], "900 K": [-482, -286, -112, null]}, "seebeck_coefficient_by_axis_microvolt_per_K": {"a": {"300 K": [-389, -200, -62, null], "600 K": [-479, -284, -114, null], "900 K": [-532, -336, -154, null]}, "b": {"300 K": [-389, -199, -62, null], "600 K": [-479, -284, -114, null], "900 K": [-532, -336, -154, null]}, "c": {"300 K": [-388, -199, -61, null], "600 K": [-478, -282, -112, null], "900 K": [-530, -334, -152, null]}}, "conductivity_over_relaxation_time_1e18_per_ohm_m_s": {"300 K": [0.073, 0.73, 7.0, null], "600 K": [0.071, 0.71, 6.9, null], "900 K": [0.07, 0.69, 6.7, null]}, "conductivity_over_relaxation_time_by_axis_1e18_per_ohm_m_s": {"a": {"300 K": [0.037, 0.37, 3.6, null], "600 K": [0.036, 0.36, 3.5, null], "900 K": [0.036, 0.35, 3.5, null]}, "b": {"300 K": [0.051, 0.5, 4.8, null], "600 K": [0.049, 0.49, 4.8, null], "900 K": [0.048, 0.48, 4.7, null]}, "c": {"300 K": [0.13, 1.3, 13, null], "600 K": [0.13, 1.3, 12, null], "900 K": [0.12, 1.2, 12, null]}}, "fermi_level_above_the_conduction_band_bottom_eV": {"300 K": [-0.05, 0.02, 0.17, null], "600 K": [-0.16, -0.03, 0.16, null], "900 K": [-0.29, -0.1, 0.13, null]}, "conductivity_mass_in_electron_masses": {"300 K": [0.38, 0.39, 0.4, null], "600 K": [0.39, 0.4, 0.41, null], "900 K": [0.4, 0.41, 0.42, null]}, "seebeck_mass_in_electron_masses": {"300 K": [0.44, 0.44, 0.45, null], "600 K": [0.44, 0.44, 0.45, null], "900 K": [0.45, 0.45, 0.45, null]}, "highest_power_factor_over_relaxation_time_1e10_W_per_m_K2_s": {"300 K": 3.2, "600 K": 8.9, "900 K": 16}, "doping_at_that_power_factor_per_cm3": {"300 K": 3e+19, "600 K": 7e+19, "900 K": 1e+20}, "seebeck_coefficient_at_that_power_factor_microvolt_per_K": {"300 K": -130, "600 K": -134, "900 K": -135}, "gap_of_these_bands_eV": 3.27}, "structure": {"cell": {"a": 5.858, "b": 9.394, "c": 6.464}, "sites": [["Na", "4a", 0, 0, 0], ["Hg", "4c", 0, 0.3059, 0.25], ["P", "4c", 0, 0.6391, 0.25], ["O", "8f", 0, 0.254, 0.5645], ["O", "8g", 0.2151, 0.5468, 0.25]], "relaxed_in": "r²SCAN", "starting_structure": "a calculated one from the Materials Project"}, "ground_state": {"method": "r²SCAN", "program": "dft", "energy_above_hull_meV_per_atom": 0, "magnetic_order": "none"}, "notes_on_the_results": {"notes": ["The bands are r²SCAN's, corrected by a fit to HSE06's own levels at 38 k-points. Near the edges the fit misses a point that is left out of it by about 6 meV, on average.", "The bands have a gap of 3.27 eV, against a gap of 2.15 eV in r²SCAN with spin–orbit coupling.", "Within 0.3 eV of their bottom, the conduction bands have minima at Γ (one valley). Near the valence band's top the fit misses one of HSE06's own levels by 29 meV.", "A null Seebeck coefficient at one doping is where the Fermi level would lie over 0.5 eV beyond the gap, which wasn't calculated."]}, "run_times": {"this_property": ["r²SCAN+SOC single point with band energies, 6 runs (14 atoms, 48 k-points): from 6 s (bands at 4 k-points) to 21 s (bands at 82 k-points) on 16 vCPUs (AMD EPYC), summing to 77 s.", "Gaussian-process model of a hybrid's correction to the bands, 3 runs: 1 to 2 s each on 4 vCPUs (AMD EPYC), summing to 5 s.", "HSE06+SOC single point with band energies, 2 runs (14 atoms, 3×3×3 k-mesh, light settings): 60 s (bands at 18 k-points) and 74 s (bands at 12 k-points) on 16 vCPUs (AMD EPYC).", "BoltzTraP2, band interpolation and Boltzmann transport (14 atoms, 9 bands, 216 irreducible k-points): 5 s on 4 vCPUs (AMD EPYC).", "BoltzTraP2, band interpolation and search for valleys (14 atoms, 9 bands, 216 irreducible k-points): 4 s on 4 vCPUs (AMD EPYC).", "Together these used 57 vCPU-minutes."]}}